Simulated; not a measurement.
{"formula": "Ca2PtSnO6", "space_group": "P2_1/c", "property": "point defect", "of": {"defect": "Pt vacancy"}, "method": {"name": "HSE06 supercell at one k-point, with the atoms held where r²SCAN left them after a search in PBEsol, and corrected for its size", "program": "VASP 6.6.1, with our DFT code for the band gap and the permittivities, and pydefect 0.10.1 for the correction", "known_error": "This sort of defect wasn't checked systematically, but donors' levels deeper than 0.1 eV were 0.3 eV from measured ones on average, and anion vacancies' 0.5 eV; it binds localised holes less deeply than our study in r²SCAN, by up to 2 eV in the widest gaps."}, "notes": ["Charges from +2 to −4 were calculated, in a supercell of 80 atoms whose images lie 10.9 Å apart. There, at one mean-value k-point, away from Γ, VASP relaxed 43 defect structures with PBEsol, and then, with r²SCAN, the best at each charge that the defect held. A relaxation stops, often at its first step in the second functional, once it is predicted to gain under 4 meV more in the first or 8 meV in the second, and that gain is counted. One that runs out of steps may have up to 50 meV left. The size correction (after Kumagai and Oba) uses a static permittivity of 12.8 to 15.7 by axis.", "At a charge of −2 or above, the vacancy's holes can bond the anions around it in many ways. So further starting structures brought those anions together, or moved one towards the empty site. The most promising new structures, if any, were also relaxed in r²SCAN, and count where it finds them clearly lower. A still lower one isn't ruled out.", "Only the nearest neighbours are listed, so longer bonds may be left out.", "In such a compound of Pt, HSE06's gap may be too wide as well as too narrow, and the levels' depths err with it.", "The remaining notes are on the crystal's structure and ground state.", "In our tests on compounds of Rh, Ir, Pd, Pt or Au with oxygen or a halogen, the gap in r²SCAN was typically 30 to 50% narrower than HSE06's, which may itself be too wide."], "caution": "Some of these results are doubtful; see the notes after them.", "values": {"host_band_gap_eV": 2.76, "stable_charges": null, "transition_levels": [{"charges": "+2/0", "above_valence_band_eV": null, "below_conduction_band_eV": null}, {"charges": "0/-4", "above_valence_band_eV": null, "below_conduction_band_eV": null}]}, "structure": {"cell": {"a": 5.456, "b": 5.64, "c": 9.451, "beta": 124.56}, "sites": [["Ca", "4e", 0.2319, 0.0589, 0.7487], ["Pt", "2a", 0, 0, 0], ["Sn", "2d", 0.5, 0, 0.5], ["O", "4e", 0.1398, 0.2014, 0.4462], ["O", "4e", 0.245, 0.6999, 0.4441], ["O", "4e", 0.3537, 0.0382, 0.2471]], "relaxed_in": "r²SCAN", "starting_structure": "a calculated one from the Alexandria database"}, "ground_state": {"method": "r²SCAN", "program": "our DFT code", "energy_above_hull_meV_per_atom": 37, "magnetic_order": "none"}, "notes_on_the_results": {"notes": ["VASP then ran HSE06 on six of the defect's structures and on the perfect cell, with the atoms held. Those are the states that were stable in r²SCAN or might become so, and the hybrid hasn't tested any other charge. The valence-band top is the perfect cell's highest level, moved by r²SCAN's step from its k-point to the true top, and the gap of 2.8 eV is HSE06's by our DFT code. These values leave out spin–orbit coupling, which narrows the ground state's gap by 0.09 eV.", "As the Fermi level rises through the gap, the defect's charge seems to go from +2 to 0, then −4. (+2/0) isn't settled, and came out 0.35 eV above the valence-band top and 2.41 eV below the conduction-band bottom. It takes more than one electron at once (negative U), and there the charge +1 lies 0.57 eV higher. (0/−4) isn't settled: at a charge of −1, its hole might trap itself in so polar a crystal, and no distortion that would trap it was calculated. The charge of 0 may not be stable at all, since the state at a charge of −1 may lie lower.", "Counting from the valence-band top, the study from r²SCAN's energies, in the same gap, has (+2/0) at 0.26 eV; (0/−3) unsettled at 0.84 eV; (−3/−4) at 1.14 eV. That study's energy at a charge of −3 isn't plain r²SCAN's, whose self-interaction tends to spread a carrier. The trapped hole's energy is taken from its orbital, as calculated in the same structure without that carrier.", "At a charge of −4, its 6 nearest O (at first 2.03 Å away) move about 0.15 Å outwards. At a charge of 0, one O atom nearby moves 1.6 Å, and then has 2 O at 1.47 to 1.50 Å. At a charge of +2, one O atom nearby moves 2.0 Å, into the empty site, and then has 2 O at 1.41 to 1.52 Å, while one other O atom moves 1.3 Å, and 4 atoms have between them formed 3 O–O bonds of 1.41 to 1.52 Å.", "At a charge of +2, HSE06 leaves a force of 1.6 eV/Å, net of any in the perfect cell, on an atom, so that state might gain up to some tenths of an eV by relaxing. With self-interaction taken out, the study in r²SCAN traps a hole 1.14 eV from the valence-band top, at a charge of −3. Methods can differ by half an eV or more on such a carrier, even on one structure.", "These further numbers aren't settled. By HSE06's own states, at +2, +1, 0, −2, −3 and −4, (0/−4) lies 0.99 eV above the valence-band top.", "The study in r²SCAN has these doubts, which the hybrid hasn't tested. With the Fermi level at the conduction-band bottom, Ca on Pt's site and a distant vacancy of Ca together cost 0.9 eV less, so there this vacancy may turn into such a pair. With the Fermi level at the conduction-band bottom, Sn on Pt's site and a distant vacancy of Sn together cost 1.5 eV less, so there this vacancy may turn into such a pair."]}, "run_times": {"this_property": ["Our DFT code, r²SCAN single point (20 atoms, 36 k-points): 11 s on 4 vCPUs (AMD EPYC).", "Our DFT code, HSE06 single point with band energies (20 atoms, 40 k-points, bands at 2 k-points): 87 s on 16 vCPUs (AMD EPYC).", "Our DFT code, r²SCAN single point with band energies (20 atoms, 72 k-points, bands at 4 k-points): 14 s on 4 vCPUs (AMD EPYC).", "Our DFT code, r²SCAN DFPT Γ-point phonons, permittivity and Born charges with their ground state (20 atoms, 72 k-points, further k-points of its own for the field's response): 91 s on 16 vCPUs (AMD EPYC).", "pydefect, finite-size charge corrections, 45 runs: 2 to 4 s each on 4 vCPUs, summing to 1.7 min.", "Its runs, timed or not, include those on the perfect crystal, and the semilocal search for the defect's structures."]}}